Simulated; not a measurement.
{"formula": "RaCeBr4", "space_group": "C2/c", "property": "orbital make-up of the electronic states", "method": {"name": "r²SCAN+U (U = 1 eV on Ce), with Löwdin's projections of the states", "program": "dft", "known_error": "We haven't tested it with a U on an f shell, and without a U another choice of orbitals often changes a share by 10 to 60% of itself, and typically moves a centre by 0.1 eV, or by 0.3 for an early metal's d and 0.7 for a metal's p."}, "notes": ["The DFT code projects the states on free atoms' orbitals, made orthogonal by Löwdin's method, and our own script averages over energy, so counts and shares are approximate.", "A shell's centre is the mean energy of the middle 80% of its filled states, over all its element's atoms, and its marks are the means around their 10% and 90% points. Its count includes its share of the bonds, so a formally empty shell has one too.", "Energies are from the valence-band top, and states are counted down to −12 eV, or −17 for Ce 5d and Br 4p. A shell may have gaps between its marks, so its centre is a mean and needn't be a level. Weight in a distant band can pull a mark far out, and the centre too.", "The U lowers the filled states of the shell that it acts on and raises the empty ones, so these figures depend on its size.", "The shares of the highest filled and the lowest empty state are means over any states that are degenerate with them. Those within 0.3 eV can differ, since a flatter band nearby can outweigh that state.", "The rest of the states lies in shells that aren't named, such as most elements' outer s, or in no orbital, as between the atoms. Most metals' empty p shells aren't projected on, so their neighbours' counts and shares take in part of that weight.", "The empty d shell of Ra is projected on for the shares, and not for the counts.", "The d shells of Ra and Ce are wide enough to take in part of the neighbours' states, so their weight in the filled states can be too high.", "These states are calculated without spin–orbit coupling, which would split Br 4p and Ce 4f.", "The remaining notes are on the crystal's structure and ground state.", "Nearly all the compounds of Ra from which the hull is built are copies of like elements' compounds, so a missing competing phase is likelier than usual.", "In our tests on UO₂, CeO₂ and CeF₃, the gap in r²SCAN+U was about 1 to 3 eV too narrow (against the measured gaps in Chen and Kaltsoyannis, J. Phys. Chem. C 126, 11426, 2022; Lukens et al., Chemical Science, 2023; and Itoh et al., Journal of Luminescence, 2009).", "r²SCAN+U can choose the wrong magnetic order, or give one to a crystal that really has none."], "caution": "The crystal's structure or ground state is in some doubt; see the notes after the results.", "values": {"filled_shells": {"Ce 5d": {"electrons_per_atom": 1.6, "centre_eV": -3.86, "lower_mark_eV": -6.4, "upper_mark_eV": -0.5}, "Ce 4f": {"electrons_per_atom": 1.4, "centre_eV": -0.98, "lower_mark_eV": -2.0, "upper_mark_eV": -0.1}, "Br 4p": {"electrons_per_atom": 5.6, "centre_eV": -5.39, "lower_mark_eV": -6.3, "upper_mark_eV": -4.6}}, "shares_within_0.3_eV_of_the_valence_band_top_percent": {"Ce 4f": 61, "Ce 5d": 34, "Br 4p": 2, "Ra 6d": 1, "the rest": 2}, "shares_within_0.3_eV_of_the_conduction_band_bottom_percent": {"Ce 4f": 90, "Ce 5d": 8, "Br 4p": 1, "the rest": 1}, "shares_of_the_highest_filled_state_percent": {"Ce 4f": 88, "Ce 5d": 9, "the rest": 1}, "shares_of_the_lowest_empty_state_percent": {"Ce 4f": 84, "Ce 5d": 13, "Ra 6d": 1, "Br 4p": 1, "the rest": 2}}, "structure": {"cell": {"a": 9.896, "b": 14.387, "c": 7.1, "beta": 121.65}, "sites": [["Ra", "4e", 0, 0.1371, 0.25], ["Ce", "4e", 0, 0.5017, 0.25], ["Br", "8f", 0.1117, 0.3295, 0.5777], ["Br", "8f", 0.2077, 0.0615, 0.7826]], "relaxed_in": "r²SCAN+U (U = 1 eV on Ce)", "starting_structure": "a guess, made by putting other elements into another crystal's structure, with its cell estimated from like compounds, by learned potentials and a fit to DFT's volumes"}, "ground_state": {"method": "r²SCAN+U", "program": "dft", "energy_above_hull_meV_per_atom": 0, "magnetic_order": "antiferromagnetic"}, "notes_on_the_results": {"notes": ["The remaining notes are on the crystal's structure and ground state.", "The electrons with a U may settle in several states, and this is the lowest that a search found in this cell."]}, "run_times": {"this_property": ["r²SCAN+U single point with density of states, 2 runs (24 atoms, 75 k-points, 245-point k-mesh for the density of states, spin-polarised): 8.8 to 11 min each on 16 vCPUs (Intel Xeon).", "Of these, the runs added for the analysis of the shells (methods run: r²SCAN+U) used 3.0 vCPU-hours.", "Of these, the runs added for the analysis of the band edges (methods run: r²SCAN+U) used 2.3 vCPU-hours.", "A calculation may also rest on runs that weren't added for it."]}}